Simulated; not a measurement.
{"formula": "NbO2", "space_group": "I4_1/a", "property": "a dopant's or impurity's charge states, levels and formation energy", "of": {"defect": "interstitial Ti"}, "series": ["Guests between the atoms in NbO2 (I4_1/a)", "Ti between the atoms in different crystals"], "results": {"r²SCAN": {"method": {"name": "r²SCAN supercell at one k-point, searched from several starting structures in PBEsol, corrected for its size, and set against HSE06's band edges", "program": "VASP 6.6.1 for the supercells and the alignment of the band edges, and our DFT code for the host's permittivities, gap in HSE06 and competing phases, with our own scripts for the search, the relaxations and the size correction", "known_error": "As it's run here, against 10 measured levels of interstitials (all in Si or Ge), this method was 0.08 eV off on average, or 7% of the gap (18% at worst), where guessing mid-gap is 27% off. Any that it didn't find in the gap (2) count as at its edge. That passed our mark. The tests of the method as it's run here weren't blind: the calculation, and our rules for which values count, were refined after results on those cases had been seen, though nothing was fitted to them. Formation energies were checked only for 8 interstitial 3d metals in Si, and were 0.43 eV (16%) from measured ones on average, and mostly too low.", "formation_energies": "They are VASP's, and aren't shifted to our DFT code's, since no repeat in that code gave one. Only one of the host's elements is set by our DFT code's formation energy of the host. VASP's PAW files here are lighter, and on 247 binary compounds such files' formation energies differed from our DFT code's by 2% on average, but by up to 0.6 eV an ion in oxides."}, "values": {"stable_charges": null, "transition_levels": null, "formation_energy_with_fermi_level_at_valence_band_top_eV": null, "formation_energy_with_fermi_level_in_mid_gap_eV": null}}, "HSE06": {"method": {"name": "HSE06 supercell at one k-point, with the atoms relaxed from where r²SCAN left them after a search in PBEsol, and corrected for its size", "program": "Our DFT code, after the semilocal runs in VASP 6.6.1, with our own scripts for the search, the relaxations and the size correction", "known_error": "As it's run here, against 9 measured levels of interstitials (all in Si or Ge), this method was 0.13 eV off on average, or 12% of the gap (28% at worst), where guessing mid-gap is 26% off. Any that it didn't find in the gap (2) count as at its edge. That missed our pass mark, since it lacked over a fifth of the levels. It gave no value for 1 more. The tests of the method as it's run here weren't blind: the calculation, and our rules for which values count, were refined after results on those cases had been seen, though nothing was fitted to them."}, "values": {"stable_charges": null, "transition_levels": null}}, "DD-RSH-CAM": {"method": {"name": "DD-RSH-CAM supercell at one k-point, with the atoms relaxed from where r²SCAN left them after a search in PBEsol, and corrected for its size", "program": "Our DFT code, after the semilocal runs in VASP 6.6.1, with our own scripts for the search, the relaxations and the size correction", "known_error": "As it's run here, against 9 measured levels of interstitials (all in Si or Ge), this method was 0.23 eV off on average, or 20% of the gap (54% at worst), and mostly too high, where guessing mid-gap is 26% off. Any that it didn't find in the gap (2) count as at its edge. That missed our pass mark, since it lacked over a fifth of the levels. It gave no value for 1 more. The tests of the method as it's run here weren't blind: the calculation, and our rules for which values count, were refined after results on those cases had been seen, though nothing was fitted to them."}, "values": {"stable_charges": null, "transition_levels": null}}}, "explaining_quantities": {"about": "These are for the first supercell, and the charges that came out stable, except those whose energy is only an estimate. Each functional relaxes from the last one's structure, and stops once it's predicted to gain under 8 meV more (16 in r²SCAN, after its first step), so distances may be a few hundredths of an Å off its own minimum, or still the last one's. One k-point can split bonds that should be equal, by as much as 6% for a soft centre in a narrow gap, and so a splitting of that size doesn't show a real distortion. A guest's move off its site may be false too. Orbitals are Kohn–Sham ones at the supercell's one k-point, which misses the band edges, and count from that functional's own valence-band top with no correction for the cell's charge, so they aren't transition levels. The nearest atoms needn't all be bonded.", "host_band_edges_on_r²SCAN's_structure_with_the_mean_potentials_aligned": {"r²SCAN": {"valence_band_top_eV": 0.0, "conduction_band_bottom_eV": 0.7}, "HSE06": {"valence_band_top_eV": -0.5, "conduction_band_bottom_eV": 1.0}}, "r²SCAN": {"moments_and_shares": "within VASP's atomic spheres", "by_charge": {"+5": {"is_settled": false, "nearest_atoms_Å": {"O": [2.04, 2.04, 2.07, 2.07, 2.07, 2.08]}, "largest_move_of_a_host_atom_Å": 0.5, "the_cell's_moment_μB": 1, "moment_on_the_guest_μB": 0.47, "highest_filled_orbital": {"eV": 0.28, "percent_on_the_guest": 6}, "lowest_empty_orbital": {"percent_on_the_guest": 17}}, "+4": {"is_settled": false, "nearest_atoms_Å": {"O": [2.07, 2.07, 2.07, 2.07, 2.09, 2.09]}, "largest_move_of_a_host_atom_Å": 0.51, "the_cell's_moment_μB": 0, "highest_filled_orbital": {"eV": 0.41, "percent_on_the_guest": 28}, "lowest_empty_orbital": {"eV": 0.8, "percent_on_the_guest": 0}}, "0": {"is_settled": false, "nearest_atoms_Å": {"O": [2.07, 2.07, 2.1, 2.1, 2.11, 2.11]}, "largest_move_of_a_host_atom_Å": 0.46, "the_cell's_moment_μB": 0, "highest_filled_orbital": {"eV": 0.21, "percent_on_the_guest": 25}, "lowest_empty_orbital": {"eV": 0.76, "percent_on_the_guest": 0}}}}, "HSE06": {"moments_and_shares": "Hirshfeld's and Voronoi's, in our DFT code", "by_charge": {"+5": {"is_settled": false, "nearest_atoms_Å": {"O": [2.04, 2.04, 2.09, 2.09, 2.09, 2.1]}, "largest_move_of_a_host_atom_Å": 0.51, "the_cell's_moment_μB": 1, "moment_on_the_guest_μB": 0.56, "highest_filled_orbital": {"percent_on_the_guest": 8}, "lowest_empty_orbital": {"eV": 1.54, "percent_on_the_guest": 1}}, "+1": {"is_settled": false, "nearest_atoms_Å": {"O": [1.99, 2.04, 2.04, 2.05, 2.12, 2.14]}, "largest_move_of_a_host_atom_Å": 0.5, "the_cell's_moment_μB": 1, "moment_on_the_guest_μB": 0.48, "highest_filled_orbital": {"eV": 0.38, "percent_on_the_guest": 10}, "lowest_empty_orbital": {"eV": 1.5, "percent_on_the_guest": 3}}, "0": {"is_settled": false, "nearest_atoms_Å": {"O": [2.06, 2.06, 2.11, 2.11, 2.12, 2.12]}, "largest_move_of_a_host_atom_Å": 0.47, "the_cell's_moment_μB": 0, "highest_filled_orbital": {"eV": 0.43, "percent_on_the_guest": 32}, "lowest_empty_orbital": {"eV": 1.54, "percent_on_the_guest": 1}}}}, "DD-RSH-CAM": {"moments_and_shares": "Hirshfeld's and Voronoi's, in our DFT code", "by_charge": {"+5": {"is_settled": false, "nearest_atoms_Å": {"O": [2.03, 2.03, 2.08, 2.08, 2.09, 2.09]}, "largest_move_of_a_host_atom_Å": 0.5, "the_cell's_moment_μB": 1, "moment_on_the_guest_μB": 0.59, "highest_filled_orbital": {"percent_on_the_guest": 7}, "lowest_empty_orbital": {"eV": 1.59, "percent_on_the_guest": 1}}, "+1": {"is_settled": false, "nearest_atoms_Å": {"O": [1.98, 2.02, 2.03, 2.03, 2.11, 2.13]}, "the_cell's_moment_μB": 1, "moment_on_the_guest_μB": 0.5, "highest_filled_orbital": {"eV": 0.38, "percent_on_the_guest": 9}, "lowest_empty_orbital": {"eV": 1.54, "percent_on_the_guest": 2}}, "0": {"is_settled": false, "nearest_atoms_Å": {"O": [2.05, 2.05, 2.1, 2.1, 2.1, 2.1]}, "largest_move_of_a_host_atom_Å": 0.47, "the_cell's_moment_μB": 0, "highest_filled_orbital": {"eV": 0.43, "percent_on_the_guest": 30}, "lowest_empty_orbital": {"eV": 1.58, "percent_on_the_guest": 1}}}}}, "structure": {"host": {"relaxed_in": "r²SCAN", "relaxed_by": "our DFT code", "origin_choice": 2, "cell": {"a": 13.726, "c": 5.99}, "sites": [["Nb", "16f", 0.114, 0.1244, 0.4736], ["Nb", "16f", 0.1251, 0.3845, 0.2206], ["O", "16f", 0.0127, 0.3742, 0.9898], ["O", "16f", 0.0259, 0.3757, 0.5032], ["O", "16f", 0.1251, 0.0129, 0.2573], ["O", "16f", 0.125, 0.0239, 0.7486]], "starting_structure": "a measured one from the Crystallography Open Database"}, "defect_in_r²SCAN": {"supercell_vectors_Å": [[-6.863, -6.863, -2.995], [-6.863, 6.863, -2.995], [0.0, 0.0, -11.981]], "the_16_nearest_atoms_from_the_guest_by_charge_Å": {"+5, not settled": [["O", 0.19, -2.03, 0.02], ["O", -0.19, 2.03, -0.02], ["O", 1.48, 0.41, 1.38], ["O", -1.48, -0.41, -1.38], ["O", 1.53, 0.38, -1.35], ["O", -1.53, -0.38, 1.35], ["Nb", 1.79, -1.66, -1.32], ["Nb", -1.79, 1.67, 1.32], ["Nb", 1.77, -1.72, 1.39], ["Nb", -1.77, 1.72, -1.39], ["Nb", 1.9, 2.18, 0.01], ["Nb", -1.91, -2.17, -0.01], ["O", 0.4, -1.77, -2.89], ["O", -0.41, 1.77, 2.89], ["O", 0.39, -1.67, 2.96], ["O", -0.39, 1.67, -2.96]], "+4, not settled": [["O", 0.18, -2.06, 0.02], ["O", 1.47, 0.44, 1.38], ["O", -0.19, 2.06, -0.02], ["O", -1.48, -0.44, -1.39], ["O", 1.54, 0.42, -1.35], ["O", -1.54, -0.42, 1.35], ["Nb", 1.75, -1.63, -1.32], ["Nb", -1.76, 1.63, 1.32], ["Nb", 1.73, -1.69, 1.39], ["Nb", -1.74, 1.69, -1.39], ["Nb", 1.9, 2.19, 0.0], ["Nb", -1.91, -2.19, 0.0], ["O", -0.4, 1.78, 2.9], ["O", 0.39, -1.78, -2.9], ["O", 0.37, -1.67, 2.97], ["O", -0.38, 1.67, -2.97]], "0, not settled": [["O", 0.17, -2.06, 0.03], ["O", -0.17, 2.06, -0.03], ["O", 1.52, 0.43, -1.39], ["O", -1.52, -0.43, 1.39], ["O", 1.5, 0.46, 1.41], ["O", -1.5, -0.46, -1.41], ["Nb", 1.7, -1.64, -1.35], ["Nb", -1.71, 1.64, 1.35], ["Nb", 1.71, -1.61, 1.39], ["Nb", -1.72, 1.61, -1.39], ["Nb", -1.92, -2.14, -0.03], ["Nb", 1.91, 2.14, 0.03], ["O", -0.36, 1.72, 2.96], ["O", 0.36, -1.72, -2.97], ["O", 0.34, -1.7, 3.0], ["O", -0.34, 1.71, -3.01]]}}}, "notes": {"on all the methods": ["Charges from +5 to 0 were calculated, in a supercell of 96 atoms whose images lie 10.2 Å apart. There, at one mean-value k-point, away from Γ, VASP relaxed 67 defect structures with PBEsol, and then, with r²SCAN, the best at each charge that the defect held. A relaxation stops, often at its first step in the second functional, once it is predicted to gain under 4 meV more in the first or 8 meV in the second (16 after its first step), and that gain is counted. One that runs out of steps may have up to 50 meV left. The size correction (after Kumagai and Oba) uses a static permittivity of 22 to 36 by axis.", "Only its likeliest places were calculated, so a lower one may have been missed.", "A guest that takes a host atom's site, and leaves that atom between the others, can count as this defect too, but the search often misses such forms. The values aren't compared with those of the two as separate defects, which may cost less.", "Only the nearest neighbours are listed, so longer bonds may be left out.", "Every value leaves out spin–orbit coupling, which in r²SCAN hardly changes the host's gap.", "The host was relaxed with its symmetry kept. On a coarser k-mesh that both codes took, VASP's gap with the supercell's PAW files differs from our DFT code's in HSE06 by −0.031 eV (−2.1%).", "DD-RSH-CAM's share of exact exchange comes from the electronic permittivity in r²SCAN, and wasn't made self-consistent. Fitted to the screening in the random-phase approximation on r²SCAN's bands, its inverse range is 1.37 Å⁻¹.", "The search can miss a lower structure. In the quickest 59 settled defects of a random sample, twelve further random starting structures at each charge that they held lowered the least energy at some Fermi level by over 0.1 eV in 8, in r²SCAN's first supercell, and by up to 1.3 eV (26% of that gap). This record's search had no such random structures.", "These energies are the first supercell's alone, at one k-point. ", "To scale any error here, 0.1 eV is 6.7% of this crystal's gap in HSE06. The tests and other runs of ours that the methods' notes cite mostly used earlier builds of the programs."], "on r²SCAN": ["The band edges are HSE06's, by our DFT code, 1.5 eV apart, with the top placed by VASP. Aligned by the mean electrostatic potential, HSE06's valence-band top lies 0.50 eV below r²SCAN's, and its conduction-band bottom 0.31 eV above r²SCAN's, whose gap is 0.70 eV with the supercell's settings. Unless it is said below, a deep level stays put while those edges move, so its depth changes by that edge's shift.", "The defect's levels aren't settled, since the perfect crystal itself gains by the distortion that the defect sets off.", "What follows is what came out all the same, and none of it is settled. Started from the distortion around one of the defect's states, the perfect supercell falls by 0.73 eV in PBEsol, and each state's energy may hold a gain of that kind. As the Fermi level rises through the gap, the defect's charge goes from +5 to +4, then 0. (+5/+4) lies 0.73 eV above the valence-band top and 0.77 eV below the conduction-band bottom. (+4/0) isn't settled: at a charge of +3, the search for a trapped electron found, as its lowest, one that is spread over many atoms, whose depth this method can't give. Whatever that state's energy, the charges +4 and +2 cross 1.00 eV above the valence-band top and 0.50 eV below the conduction-band bottom. The charge of 0 may not be stable at all, since the state at a charge of +3 may lie lower.", "At a charge of +4, it has 6 O at 2.07 to 2.09 Å. At a charge of +5, with one unpaired electron and 49% of the atoms' spin on one Ti, it has 6 O at 2.04 to 2.08 Å. At a charge of 0, it has 6 O at 2.07 to 2.11 Å.", "Formation energy, not settled: 1.20 eV with the Fermi level in mid-gap (−2.53 eV at the valence-band top and 1.44 eV at the conduction-band bottom), under the conditions of growth that favour the defect most, with a chemical potential, counted from the element at 0 K, of −2.78 eV for Ti, in equilibrium with solid TiNb₃O₆ from the Materials Project. Where the energy is below zero, the defect would form until it had moved the Fermi level.", "At a charge of +5 the defect can capture an electron from the conduction-band bottom, which frees 0.77 eV. Its luminescence isn't settled, since its levels aren't, so these numbers are only for information. The atoms then move, by 1.4 amu^½ Å in mass-weighted distance, and give 0.14 eV to phonons, so the emission peaks at 0.63 eV. Of that relaxation, 0.07 eV is the correction for the cell's size, mostly for the ions' polarisation beyond it. The motion and its forces are only those within the cell. They relax too little within the cell for the phonons' energy to be told from noise, but by a classical estimate the band is 0.20 eV wide at half its height at 300 K. As it came, that energy is 45 meV, for a Huang–Rhys factor of 3.2, which is only for information. The two states' parabolas cross 0.69 eV up, which is the classical barrier to capture without light. Any error in HSE06's gap passes into these energies.", "Where Ti has a partly filled d or f shell, its levels are less sure, since r²SCAN misplaces such a shell. No run was made at a negative charge, since the search stops where PBEsol shows no level of the defect's own for more electrons, so such a state isn't ruled out. At a charge of +5 the correction for the cell's size is 1.3 eV. It takes the charge as a point, and hasn't been tested here at so high a charge, so what rests on that state is less sure than usual.", "These further numbers aren't settled. A state at a charge of +3 isn't counted, since a carrier might trap itself more deeply. If it is counted, then by r²SCAN's own states, at +5, +4, +3, +2, +1 and 0, (+4/0) lies 0.69 eV below the conduction-band bottom, and the metastable (+4/+3) lies 0.26 eV below the conduction-band bottom.", "The chemical potentials rest on energies at 0 K in r²SCAN, by our DFT code, of the elements, the host and any competing phases, each relaxed within its symmetry and searched for lower magnetic states in small cells. Those phases were picked from lists of known and predicted crystals by earlier calculations and learned potentials' estimates, so one may have been missed. Unmeasured cells that seem to be only the host with a little of the guest weren't counted.", "By these energies, which may misrank them, this crystal lies at least 3 meV per atom above another form of its formula. Competing phases that are at least four fifths that formula were raised by as much for that part of their atoms, or that difference would count many times over."], "on HSE06": ["The defect's levels aren't settled, since the perfect crystal itself gains by the distortion that the defect sets off. What follows is what came out all the same, and none of it is settled. Started from the distortion around one of the defect's states, the perfect supercell falls by 0.73 eV in PBEsol, and each state's energy may hold a gain of that kind.", "Our DFT code then relaxed the perfect cell and six of the defect's structures in HSE06, on the same lattice. The perfect cell's atoms moved by up to 0.03 Å, which gained 0.30 eV, and the defect's structures were given the same moves beforehand. The valence-band top and the gap of 1.50 eV are HSE06's by our DFT code for the crystal's own cell, whose atoms were relaxed likewise, but on a k-mesh and with its symmetry kept. That hardly changed the gap.", "At each structure's end our DFT code searched for a lower electronic state, with the net spin free. The atoms were held in that search, so it can miss a state that is lower only once they have moved. At a charge of +2 the state that counts is that search's, with opposed moments and no net spin, and lies 0.14 eV below the state with no net spin from which the search began, which is part of its gain on relaxing.", "As the Fermi level rises through the gap, the defect's charge goes from +5 to +1, then 0. (+5/+1) isn't settled: at a charge of +3, the search for a trapped electron found, as its lowest, one that is spread over many atoms, whose depth this method can't give. The charge of +1 may not be stable at all, since the state at a charge of +3 may lie lower. (+1/0) lies 1.19 eV above the valence-band top and 0.31 eV below the conduction-band bottom.", "Counting from the valence-band top, the study from r²SCAN's energies, in the same gap, has (+5/+4) at 0.73 eV; (+4/0) unsettled at 0.81 eV.", "At a charge of +5, with one unpaired electron and 56% of the atoms' spin on one Ti, it has 6 O at 2.04 to 2.10 Å. At a charge of +1, with one unpaired electron and 68% of the atoms' spin on one Ti and one Nb, it has 6 O at 1.99 to 2.14 Å. At a charge of 0, it has 6 O at 2.06 to 2.12 Å.", "The defect's own relaxation in HSE06 gained 0.57 eV at +5, 0.61 eV at +4, 1.16 eV at +2, 0.67 eV at +1 and 0.84 eV at 0.", "At a charge of +4 the defect can capture a hole from the valence-band top, which frees 0.87 eV. Its luminescence isn't settled, since its levels aren't, so these numbers are only for information. The atoms then move, by 1.7 amu^½ Å in mass-weighted distance, and give 0.45 eV to phonons, so the emission peaks at 0.42 eV. Of that relaxation, 0.23 eV is the correction for the cell's size, mostly for the ions' polarisation beyond it. The motion and its forces are only those within the cell. By the forces that set off that motion, the phonons' mean energy is 56 meV, and so the Huang–Rhys factor is 8.1. That makes the band 0.37 eV wide at half its height in the cold, and 0.42 eV at 300 K. The two states' parabolas cross 0.10 eV up, which is the classical barrier to capture without light. Any error in HSE06's gap passes into these energies. This capture is at the level (+5/+4), 0.87 eV above the valence-band top and 0.63 eV below the conduction-band bottom. That isn't among the levels above, since the state at a charge of +4 misses being stable by 0.02 eV where it comes nearest. In that state, it has 6 O at 2.07 to 2.11 Å.", "Where Ti has a partly filled d or f shell, its levels are less sure, since its starting structures and spins come from semilocal functionals, and a hybrid too can misplace such a shell. No run was made at a negative charge, since the search stops where PBEsol shows no level of the defect's own for more electrons, so such a state isn't ruled out. At a charge of +5 the correction for the cell's size is 0.6 eV. It takes the charge as a point, and hasn't been tested here at so high a charge, so what rests on that state is less sure than usual.", "These further numbers aren't settled. A state at a charge of +3 isn't counted, since a carrier is held only weakly or loosely, and a distortion that wasn't calculated might trap it. If it is counted, then by HSE06's own states, at +5, +4, +3, +2, +1 and 0, (+5/+1) lies 0.65 eV below the conduction-band bottom, (+4/+3) lies 0.15 eV inside the conduction band and the uncounted state at a charge of +3 misses being stable by 0.82 eV."], "on DD-RSH-CAM": ["The defect's levels aren't settled, since the perfect crystal itself gains by the distortion that the defect sets off. What follows is what came out all the same, and none of it is settled. Started from the distortion around one of the defect's states, the perfect supercell falls by 0.73 eV in PBEsol, and each state's energy may hold a gain of that kind.", "Our DFT code then relaxed the perfect cell and six of the defect's structures in DD-RSH-CAM, on the same lattice. The perfect cell's atoms moved by up to 0.04 Å, which gained 0.40 eV, and the defect's structures were given the same moves beforehand. The valence-band top and the gap of 1.53 eV are DD-RSH-CAM's by our DFT code for the crystal's own cell, whose atoms were relaxed likewise, but on a k-mesh and with its symmetry kept. That narrowed the gap by 0.02 eV. DD-RSH-CAM's share of exact exchange falls from 100% at short range to 10% at long range, which is the inverse of the crystal's electronic permittivity, and is half way between at 0.3 Å. Where a band edge is made of d levels whose shell isn't full, DD-RSH-CAM's gap can be far too wide: by 1 to 3 eV in the monoxides from MnO to NiO (Liu et al., 2020, J. Phys.: Condens. Matter 32, 015502). In our tests it is 0.7 eV too wide in TiO₂, whose shell is empty, and in LiCoO₂, whose cobalt has no moment, it is 6.5 eV where HSE06 gives 4.2.", "At each structure's end our DFT code searched for a lower electronic state, with the net spin free. The atoms were held in that search, so it can miss a state that is lower only once they have moved. At a charge of +2 the state that counts is that search's, with opposed moments and no net spin, and lies 0.20 eV below the state with no net spin from which the search began, which is part of its gain on relaxing.", "As the Fermi level rises through the gap, the defect's charge goes from +5 to +1, then 0. (+5/+1) isn't settled: at a charge of +3, the search for a trapped electron found, as its lowest, one that is spread over many atoms, whose depth this method can't give. The charge of +1 may not be stable at all, since the state at a charge of +3 may lie lower. (+1/0) lies 1.25 eV above the valence-band top and 0.28 eV below the conduction-band bottom.", "Counting from the valence-band top, the study from r²SCAN's energies, in HSE06's gap of 1.5 eV, has (+5/+4) at 0.73 eV; (+4/0) unsettled at 0.81 eV. That puts (+5/+4) 0.77 eV below HSE06's conduction-band bottom.", "At a charge of +5, with one unpaired electron and 58% of the atoms' spin on one Ti, it has 6 O at 2.03 to 2.09 Å. At a charge of +1, with one unpaired electron and 69% of the atoms' spin on one Ti and one Nb, it has 6 O at 1.98 to 2.13 Å. At a charge of 0, it has 6 O at 2.05 to 2.10 Å.", "The defect's own relaxation in DD-RSH-CAM gained 0.70 eV at +5, 0.72 eV at +4, 1.39 eV at +2, 0.75 eV at +1 and 1.00 eV at 0.", "At a charge of +4 the defect can capture a hole from the valence-band top, which frees 0.94 eV. Its luminescence isn't settled, since its levels aren't, so these numbers are only for information. The atoms then move, by 1.7 amu^½ Å in mass-weighted distance, and give 0.45 eV to phonons, so the emission peaks at 0.49 eV. Of that relaxation, 0.24 eV is the correction for the cell's size, mostly for the ions' polarisation beyond it. The motion and its forces are only those within the cell. By the forces that set off that motion, the phonons' mean energy is 54 meV, and so the Huang–Rhys factor is 8.4. That makes the band 0.37 eV wide at half its height in the cold, and 0.42 eV at 300 K. The two states' parabolas cross 0.13 eV up, which is the classical barrier to capture without light. Any error in DD-RSH-CAM's gap passes into these energies. This capture is at the level (+5/+4), 0.94 eV above the valence-band top and 0.59 eV below the conduction-band bottom. That isn't among the levels above, since the state at a charge of +4 misses being stable by 0.06 eV where it comes nearest. In that state, it has 6 O at 2.05 to 2.10 Å.", "Where Ti has a partly filled d or f shell, its levels are less sure, since its starting structures and spins come from semilocal functionals, and a hybrid too can misplace such a shell. No run was made at a negative charge, since the search stops where PBEsol shows no level of the defect's own for more electrons, so such a state isn't ruled out. At a charge of +5 the correction for the cell's size is 0.6 eV. It takes the charge as a point, and hasn't been tested here at so high a charge, so what rests on that state is less sure than usual.", "These further numbers aren't settled. A state at a charge of +3 isn't counted, since a carrier is held only weakly or loosely, and a distortion that wasn't calculated might trap it. If it is counted, then by DD-RSH-CAM's own states, at +5, +4, +3, +2, +1 and 0, (+5/+1) lies 0.64 eV below the conduction-band bottom, (+4/+3) lies 0.05 eV inside the conduction band and the uncounted state at a charge of +3 misses being stable by 0.75 eV."]}, "run_times": ["HSE06 single point, with a search for lower states, in our DFT code (96 atoms): 24 s on one H100.", "HSE06 relaxation, with a search for lower states, in our DFT code (96 atoms): 22 s on one H200.", "HSE06 band edges of the host in our DFT code (48 atoms): 78 s on 16 vCPUs (AMD EPYC).", "HSE06 relaxation of the host's own cell in our DFT code (48 atoms): 531 s on 8 vCPUs (AMD EPYC).", "HSE06 band edges of the host in our DFT code (48 atoms): 174 s on 8 vCPUs (AMD EPYC).", "HSE06 relaxation, with a search for lower states, in our DFT code, 7 runs (96 to 97 atoms): 1,515 to 17,702 s each on 8 vCPUs (AMD EPYC, Intel Xeon).", "DD-RSH-CAM single point, with a search for lower states, in our DFT code, 2 runs (96 to 97 atoms): 1,135 to 3,250 s each on 8 vCPUs (AMD EPYC, Intel Xeon).", "DD-RSH-CAM relaxation, with a search for lower states, in our DFT code, 8 runs (96 to 97 atoms): 818 to 18,389 s each on 8 vCPUs (AMD EPYC, Intel Xeon).", "DD-RSH-CAM band edges of the host in our DFT code (48 atoms): 197 s on 16 vCPUs (AMD EPYC).", "DD-RSH-CAM relaxation of the host's own cell in our DFT code (48 atoms): 778 s on 8 vCPUs (AMD EPYC).", "DD-RSH-CAM band edges of the host in our DFT code (48 atoms): 281 s on 8 vCPUs (AMD EPYC).", "HSE06 single point, with a search for lower states, in our DFT code (97 atoms): 1,839 s on 8 vCPUs (Intel Xeon)."]}